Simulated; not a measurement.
{"formula": "KIr4O8", "space_group": "I4/m", "property": "band gap", "method": {"name": "HSE06, without phonons or spin–orbit coupling", "program": "dft", "known_error": "In our tests HSE06 and r²SCAN disagreed on which magnets are half-metals, as on Co₂MnSi and Co₂FeSi, and we have no test of one spin's gap against measurement."}, "notes": ["HSE06 exaggerates a metal's splitting of the spins, and can make a half-metal of one that really has no such gap, or no moments.", "The calculation keeps the crystal's symmetry, so it could miss a gap that needs orbitals or charges to order, or atoms to pair.", "Spin–orbit coupling, which is left out, can open a gap in a partly filled 4d or 5d shell.", "An atomic sphere holds only a third to three quarters of a 4d or 5d ion's spin.", "The remaining notes are on the crystal's structure and ground state.", "Without a U, r²SCAN can turn an insulating oxide or halide with moments into a metal.", "The magnetic orders were compared without spin–orbit coupling, which is strong on Ir, and can change which is lowest.", "r²SCAN can give a metal moments that are too large, or that the real one lacks, and can choose the wrong order."], "caution": "The crystal's structure or ground state is in some doubt; see the notes after the results.", "values": {"band_gap_eV": 0.0, "gap_of_one_spin_eV": 3.07, "sizes_of_the_largest_moments_within_atomic_spheres_μB": {"Ir": 0.35, "O": 0.23}}, "structure": {"cell": {"a": 9.981, "c": 3.183}, "sites": [["K", "2a", 0, 0, 0], ["Ir", "8h", 0.1473, 0.3321, 0], ["O", "8h", 0.0481, 0.657, 0], ["O", "8h", 0.299, 0.6508, 0]], "relaxed_in": "r²SCAN", "starting_structure": "a measured one from the Crystallography Open Database"}, "ground_state": {"method": "r²SCAN", "program": "dft", "energy_above_hull_meV_per_atom": 15, "band_gap_eV": 0.0, "band_gap_with_spin_orbit_eV": 0.0, "magnetic_order": "ferromagnetic", "kind_of_order_is_decided_in_this_method": false}, "notes_on_the_results": {"notes": ["It is a half-metal in HSE06: the majority spin has a gap of 3.07 eV, with the Fermi level about 0.9 eV above the gap's lower edge.", "In r²SCAN it is a half-metal too.", "The remaining notes are on the crystal's structure and ground state.", "The magnetic order is undecided, since the lowest states are too close to rank with confidence.", "Spin–orbit coupling takes the ground state's largest spin moment from 0.34 to 0.17 μB."]}, "run_times": {"this_property": ["HSE06 single point with band energies, 2 runs (13 atoms, 135 k-points, bands at 8 k-points, spin-polarised): 5.7 to 7.8 min each on 16 vCPUs (AMD EPYC).", "PBEsol+U single point, 6 runs (13 atoms, 24 k-points, spin-polarised): 6 to 12 s each on 4 vCPUs (AMD EPYC), summing to 52 s.", "PBEsol+U search for the lowest filling of the orbitals (13 atoms, 24 k-points, spin-polarised, light settings): 10 s on 4 vCPUs (AMD EPYC).", "Together these used 3.7 vCPU-hours."]}}